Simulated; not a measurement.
{"formula": "Ca3Cu2Si4", "space_group": "C2/m", "property": "electric field gradients and quadrupole couplings", "method": {"name": "r²SCAN", "program": "dft", "known_error": "In our tests on 74 crystals, 83 quadrupole couplings of various elements lay typically 10% from the measured ones, and within 25% four times in five, though small ones can be far off."}, "notes": ["The gradients are for atoms at rest. Vzz is the tensor's principal value of largest size. A coupling is the size of eQVzz/h, for the isotope's tabulated quadrupole moment Q (Stone, IAEA, INDC(NDS)-0833, 2021). A site's number counts its element's sites in the structure's order."], "caution": "Some of these results are doubtful; see the notes after them.", "structure": {"cell": {"a": 11.198, "b": 3.959, "c": 8.268, "beta": 97.42}, "sites": [["Ca", "2a", 0, 0, 0], ["Ca", "4i", 0.3353, 0, 0.3367], ["Cu", "4i", 0.3904, 0, 0.7211], ["Si", "4i", 0.0548, 0, 0.3884], ["Si", "4i", 0.2812, 0, 0.9364]], "relaxed_in": "r²SCAN", "starting_structure": "a calculated one from the Alexandria database"}, "values": {"sites": {"Ca1": {"Vzz_1e21_V_per_m2": 0.99, "asymmetry": 0.42, "isotope": "43Ca", "quadrupole_coupling_size_MHz": 0.975, "highest_NQR_line_MHz": 0.205}, "Ca2": {"Vzz_1e21_V_per_m2": -0.71, "asymmetry": 0.46, "isotope": "43Ca", "quadrupole_coupling_size_MHz": 0.705, "highest_NQR_line_MHz": 0.148}, "Cu": {"Vzz_1e21_V_per_m2": 5.36, "asymmetry": 0.41, "Vzz_axis": "at 89° to its shortest bond (to Si)", "isotope": "63Cu", "quadrupole_coupling_size_MHz": 28.5, "highest_NQR_line_MHz": 14.7}, "Si1": {"Vzz_1e21_V_per_m2": -1.8, "asymmetry": 0.83}, "Si2": {"Vzz_1e21_V_per_m2": 2.12, "asymmetry": 0.83}}}, "ground_state": {"method": "r²SCAN", "program": "dft", "energy_above_hull_meV_per_atom": 5, "magnetic_order": "none"}, "notes_on_the_results": {"notes": ["By Löwdin's projections, Cu's d orbitals hold 9.70 electrons, and dxy + dx²−y² − (dxz + dyz)/2 − dz² is −0.06, with z along the axis of Vzz. These counts move charge from anions to cations, so they compare only between sites with like neighbours, and to about 0.03 electron. A positive imbalance makes Vzz more positive, but uneven p orbitals, which aren't counted, often outweigh it.", "At Ca1, Ca2, Si1 and Si2, a coarser mesh of k-points may change the gradient by up to a quarter, or by 0.04 × 10²¹ V/m² where it is small.", "Where the asymmetry is near 1, Vzz's sign and axis say little.", "The remaining notes are on the crystal's structure and ground state.", "The crystal's relaxation moved far from the starting structure."]}, "run_times": {"this_property": ["r²SCAN single point with electric field gradients, 2 runs (9 atoms): 10 s (1,152 k-points) and 26 s (2,400 k-points) on 16 vCPUs (AMD EPYC).", "r²SCAN single point (9 atoms, 540 k-points): 12 s on 16 vCPUs (AMD EPYC).", "Together these used 13 vCPU-minutes."]}}